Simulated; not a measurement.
{"formula": "Mg3(BO3)2", "space_group": "Pnnm", "property": "point defect", "of": {"defect": "interstitial Mg"}, "method": {"name": "HSE06 supercell at one k-point, with the atoms held where r²SCAN left them after a search in PBEsol, and corrected for its size", "program": "VASP 6.6.1, with our DFT code for the band gap and the permittivities, and pydefect 0.10.1 for the correction"}, "notes": ["Charges from +2 to 0 were calculated, in a supercell of 88 atoms whose images lie 10.0 Å apart. There, at one mean-value k-point, away from Γ, VASP relaxed seven defect structures with PBEsol, and then, with r²SCAN, the best at each charge that the defect held. A relaxation stops, often at its first step in the second functional, once it is predicted to gain under 4 meV more in the first or 8 meV in the second, and that gain is counted. One that runs out of steps may have up to 50 meV left. The size correction (after Kumagai and Oba) uses a static permittivity of 7.0 to 7.4 by axis.", "Only its likeliest places were calculated, so a lower one may have been missed. Only the nearest neighbours are listed, so longer bonds may be left out.", "The remaining notes are on the crystal's structure and ground state.", "The gap in r²SCAN is typically 20 to 30% too narrow, by our tests."], "caution": "Some of these results are doubtful; see the notes after them.", "structure": {"cell": {"a": 4.499, "b": 5.39, "c": 8.411}, "sites": [["Mg", "2a", 0, 0, 0], ["Mg", "4f", 0, 0.5, 0.1867], ["B", "4g", 0.4539, 0.2555, 0], ["O", "4g", 0.2508, 0.6793, 0], ["O", "8h", 0.2019, 0.7044, 0.3609]], "relaxed_in": "r²SCAN", "starting_structure": "a measured one from the Crystallography Open Database"}, "values": {"host_band_gap_eV": 7.27, "stable_charges": null, "transition_levels": [{"charges": "+2/0", "above_valence_band_eV": null, "below_conduction_band_eV": null}]}, "ground_state": {"method": "r²SCAN", "program": "our DFT code", "energy_above_hull_meV_per_atom": 0, "magnetic_order": "none"}, "notes_on_the_results": {"notes": ["VASP then ran HSE06 on two of the defect's structures and on the perfect cell, with the atoms held. Those are the states that were stable in r²SCAN or might become so, and the hybrid hasn't tested any other charge. The valence-band top is the perfect cell's highest level, moved by r²SCAN's step from its k-point to the true top, and the gap of 7.3 eV is HSE06's by our DFT code.", "As the Fermi level rises through the gap, the defect's charge seems to go from +2 to 0. (+2/0) isn't settled: at a charge of +1, the search for a trapped electron found only one that has at most a quarter of its orbital on any one atom, and whose depth this method can't give. Such a carrier can still be a small polaron that one atom shares with its neighbours. By r²SCAN or r²SCAN+rVV10, with the self-interaction taken out, most that we examined had over two thirds of their orbital on seven atoms. Whatever that state's energy, the charges +2 and 0 cross 5.19 eV above the valence-band top and 2.07 eV below the conduction-band bottom. The charge of 0 may not be stable at all, since the state at a charge of +1 may lie lower. No negative state was found to be stable in the gap.", "Counting from the valence-band top, the study from r²SCAN's energies, in the same gap, has (+2/0) unsettled at 5.19 eV.", "At a charge of +2, it has 6 O at 1.93 to 2.24 Å, and one Mg atom has moved 1.4 Å away from it. At a charge of 0, it has 6 O at 1.93 to 2.33 Å, and one Mg atom has moved 1.5 Å away from it.", "No run was made at a negative charge, since the search stops where PBEsol shows no level of the defect's own for more electrons, so such a state isn't ruled out.", "HSE06 often makes so wide a gap too narrow, by a few tenths of an eV or, in the widest, by over 2 eV, so levels may lie further from one edge or both than is given, and one just inside the true gap may be missed."], "on_the_method": {"known_error": "This sort of defect wasn't checked systematically, but donors' levels deeper than 0.1 eV were 0.3 eV from measured ones on average, and anion vacancies' 0.5 eV."}}, "run_times": {"this_property": ["Our DFT code, r²SCAN single point (22 atoms, 48 k-points): 7 s on 4 vCPUs (AMD EPYC).", "Our DFT code, HSE06 single point with band energies (22 atoms, 32 k-points, bands at 1 k-point): 38 s on 16 vCPUs (AMD EPYC).", "Our DFT code, r²SCAN single point with band energies (22 atoms, 108 k-points, bands at 4 k-points): 11 s on 4 vCPUs (AMD EPYC).", "Our DFT code, r²SCAN DFPT Γ-point phonons, permittivity and Born charges with their ground state (22 atoms, 48 k-points, further k-points of its own for the field's response): 25 s on 16 vCPUs (AMD EPYC).", "pydefect, finite-size charge corrections, 16 runs: 2 to 4 s each on 4 vCPUs, summing to 46 s.", "Its runs, timed or not, include those on the perfect crystal, and the semilocal search for the defect's structures."]}}